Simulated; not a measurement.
{"material": "amorphous Ta₆₁Si₈Te₃₁ oxide", "family": "optical oxide films and glasses", "design": {"base": "Ta", "second": "Te", "second_percent": 31, "third": "Si", "third_percent": 8, "fourth": null, "fourth_percent": 0}, "nominal_atomic_percent": {"O": 69.74, "Si": 2.42, "Ta": 18.46, "Te": 9.38}, "method": "One cell of this glass, which learned potentials quenched from the melt and DFT then relaxed. One cell's values scatter about the glass's. Springs kept the hot anions from pairing. So fast a quench leaves more disorder than a real glass has, and the composition may really crystallise or unmix. VASP then calculated the cells in r²SCAN+rVV10 at one k-point, without spin. A cell counts as relaxed if no force is over 0.15 eV/Å. A learned potential proposes how the ions follow a strain or a field, and directions in which it slides are pinned. That can leave one cell's modulus a fifth too high. The moduli are Voigt's averages, an upper bound. Neighbours are counted within 1.32 times the cation's usual distance to its three nearest anions, and their means are over the cations. The mean bond length averages each kind of bond's median. The formation energy is from the elements' crystals and molecules, whose runs had their own cutoff and k-meshes, with no correction. The electrons' responses are plain r²SCAN's. The spectrum is of independent electrons on a finer mesh, with the empty bands raised by HSE06's shift. Tauc's line is fitted where α is 30,000 to 200,000 per cm, and no gap is given where it ends well below the cells' lowest transitions. The index is at 633 nm, from ε∞ in a finite field, with that spectrum's dispersion.", "check_against_measurements": {"summary": "Against measurements on dense films and bulk glasses of oxides and oxynitrides, this method's mean error, and its root-mean-square error in a change, were: density 1% low and 5% (45 cases); Young's modulus 18% low and 21% (29 cases); index 1% high and 3% (34 cases); dielectric constant κ 3% low and 37% (76 cases); Tauc gap 13% low and 23% (31 cases, and 1 with no value). Over amorphous materials of all sorts, they were 1% high and 2% for 50 bond lengths, and 1% high and 13% for 53 coordination numbers. No formation energy or thermal conductivity was compared.", "properties": {"density": {"bar": "met", "least_change_taken_as_resolved": "12%"}, "Young's modulus": {"bar": "missed, with an error in a change of 21% (23% among films), against a bar of 11% and 64% for predicting no change", "least_change_taken_as_resolved": "26%"}, "refractive index": {"bar": "missed, with an error in a change of 4.1% among films, against a bar of 3.5% and 19% for predicting no change", "least_change_taken_as_resolved": "7%"}, "dielectric constant κ": {"bar": "missed, with an error in a change of 37% (45% among films), against a bar of 15% and 90% for predicting no change", "least_change_taken_as_resolved": "57%"}, "Tauc gap": {"bar": "missed, with an error in a change of 23%, against a bar of 9% and 39% for predicting no change", "least_change_taken_as_resolved": "26%"}, "mean bond length": {"bar": "missed, with an error in a change of 2.7% among films, against a bar of 2% and 22% for predicting no change", "least_change_taken_as_resolved": "4%"}, "mean coordination number": {"bar": "missed, with an error in a change of 13% (15% among films), against a bar of 10% and 69% for predicting no change", "least_change_taken_as_resolved": "17%"}}}, "atoms_in_the_cell": {"O": 67, "Si": 2, "Ta": 18, "Te": 9}, "density_g_per_cm3": 7.029, "youngs_modulus_gpa": 95.603, "mean_coordination": 5.345, "mean_bond_length_angstrom": 1.952, "formation_energy_ev_per_atom": -2.497, "bulk_modulus_gpa": 65.756, "shear_modulus_gpa": 38.008, "failures": [], "structure_from_the_learned_potential": {"cubic_cell_side_angstrom": 10.923, "positions_angstrom": {"O": [[3.408, 10.257, 6.094], [2.044, 6.298, 7.452], [4.315, 9.28, 0.297], [8.712, 3.09, 5.476], [8.293, 1.158, 10.36], [2.942, 7.545, 1.808], [4.256, 7.905, 6.704], [2.434, 8.211, 4.407], [1.102, 10.365, 3.675], [3.302, 0.725, 0.855], [2.69, 7.343, 10.129], [4.295, 2.133, 4.195], [4.664, 4.777, 3.288], [4.627, 5.273, 7.911], [1.219, 3.161, 7.668], [6.546, 9.863, 2.226], [8.537, 8.15, 3.237], [8.589, 0.151, 2.95], [10.591, 1.65, 4.074], [6.836, 2.343, 3.847], [2.102, 3.695, 4.055], [6.014, 10.728, 7.692], [0.496, 1.208, 1.479], [5.874, 1.299, 1.657], [1.633, 0.357, 7.86], [3.835, 9.928, 3.065], [5.602, 7.001, 1.671], [7.079, 6.071, 8.626], [8.384, 7.521, 10.267], [6.203, 4.775, 5.396], [3.913, 1.645, 7.139], [4.879, 7.242, 4.275], [9.61, 3.756, 8.196], [7.211, 8.836, 8.351], [5.296, 7.792, 9.652], [8.238, 1.354, 7.689], [10.677, 7.134, 5.276], [0.094, 7.723, 10.713], [4.62, 5.416, 10.702], [10.684, 5.61, 9.272], [1.778, 2.618, 10.488], [8.533, 5.676, 4.571], [9.505, 10.129, 7.82], [4.614, 3.187, 9.685], [8.286, 8.994, 5.757], [9.283, 3.774, 2.965], [0.009, 7.971, 2.452], [10.564, 1.735, 9.118], [6.726, 4.221, 1.956], [5.917, 9.668, 4.757], [2.266, 4.907, 1.369], [2.007, 4.875, 9.661], [1.593, 9.739, 1.058], [3.988, 3.03, 1.474], [0.69, 8.38, 8.182], [1.86, 1.613, 5.486], [8.035, 0.415, 5.24], [9.903, 3.574, 10.846], [8.371, 2.088, 1.691], [9.015, 9.742, 0.767], [0.331, 5.456, 3.181], [3.78, 10.339, 8.77], [9.212, 7.328, 7.632], [6.292, 10.583, 10.671], [7.407, 3.888, 10.412], [9.061, 6.052, 1.546], [6.86, 3.405, 8.041]], "Si": [[3.23, 0.196, 7.447], [7.964, 7.417, 8.705]], "Ta": [[7.667, 9.71, 3.997], [5.509, 9.626, 9.258], [4.777, 10.569, 1.568], [5.914, 4.574, 9.196], [4.13, 8.943, 4.947], [8.433, 2.616, 9.093], [8.7, 2.069, 3.782], [1.722, 8.788, 2.656], [9.886, 6.648, 3.734], [0.353, 3.778, 9.412], [4.238, 7.279, 0.327], [3.273, 3.843, 10.867], [9.527, 7.902, 0.78], [7.779, 10.577, 7.021], [1.187, 6.843, 9.179], [8.587, 4.129, 1.265], [5.411, 2.953, 2.755], [7.796, 0.315, 1.029]], "Te": [[2.257, 5.363, 3.188], [10.328, 8.68, 6.762], [1.341, 1.29, 3.344], [7.912, 4.682, 6.141], [1.559, 0.511, 0.061], [3.313, 2.822, 5.675], [0.261, 1.551, 7.264], [6.061, 6.11, 3.325], [3.669, 6.121, 6.549]]}}, "structure_relaxed_by_dft": {"cubic_cell_side_angstrom": 10.934, "positions_angstrom": {"O": [[3.405, 10.254, 6.113], [2.109, 6.336, 7.454], [4.339, 9.281, 0.3], [8.714, 3.106, 5.493], [8.302, 1.178, 10.363], [2.952, 7.561, 1.808], [4.317, 7.907, 6.698], [2.436, 8.241, 4.406], [1.099, 10.391, 3.665], [3.326, 0.717, 0.813], [2.712, 7.336, 10.129], [4.303, 2.151, 4.231], [4.672, 4.799, 3.288], [4.63, 5.31, 7.973], [1.179, 3.155, 7.66], [6.559, 9.873, 2.246], [8.58, 8.171, 3.245], [8.601, 0.164, 2.934], [10.62, 1.694, 4.009], [6.846, 2.34, 3.842], [2.102, 3.696, 4.062], [6.002, 10.735, 7.718], [0.53, 1.203, 1.466], [5.908, 1.309, 1.665], [1.622, 0.352, 7.872], [3.856, 9.943, 3.064], [5.625, 6.983, 1.666], [7.088, 6.063, 8.637], [8.408, 7.52, 10.27], [6.203, 4.796, 5.426], [3.889, 1.643, 7.152], [4.875, 7.264, 4.245], [9.565, 3.767, 8.248], [7.203, 8.839, 8.373], [5.315, 7.78, 9.669], [8.211, 1.342, 7.632], [10.718, 7.177, 5.26], [0.109, 7.689, 10.718], [4.621, 5.402, 10.733], [10.711, 5.616, 9.179], [1.783, 2.602, 10.479], [8.537, 5.732, 4.656], [9.48, 10.122, 7.828], [4.618, 3.177, 9.713], [8.247, 8.983, 5.767], [9.227, 3.83, 3.008], [0.025, 7.957, 2.442], [10.545, 1.738, 9.097], [6.723, 4.212, 1.956], [5.923, 9.715, 4.781], [2.263, 4.894, 1.387], [1.992, 4.879, 9.696], [1.605, 9.757, 1.05], [3.983, 3.013, 1.49], [0.667, 8.381, 8.167], [1.851, 1.603, 5.486], [8.09, 0.394, 5.223], [10.016, 3.662, 0.008], [8.426, 2.106, 1.691], [9.018, 9.745, 0.766], [0.323, 5.443, 3.18], [3.771, 10.342, 8.798], [9.203, 7.347, 7.62], [6.305, 10.594, 10.711], [7.44, 3.888, 10.42], [9.052, 6.078, 1.566], [6.811, 3.393, 8.046]], "Si": [[3.224, 0.187, 7.467], [7.967, 7.415, 8.71]], "Ta": [[7.677, 9.734, 3.993], [5.508, 9.631, 9.287], [4.804, 10.594, 1.557], [5.917, 4.575, 9.246], [4.144, 8.963, 4.948], [8.383, 2.572, 9.042], [8.711, 2.083, 3.796], [1.73, 8.8, 2.659], [9.889, 6.65, 3.745], [0.333, 3.779, 9.43], [4.247, 7.284, 0.326], [3.264, 3.832, 10.888], [9.548, 7.9, 0.779], [7.756, 10.541, 7.013], [1.204, 6.847, 9.166], [8.601, 4.134, 1.268], [5.408, 2.969, 2.77], [7.821, 0.33, 1.035]], "Te": [[2.235, 5.358, 3.199], [10.32, 8.689, 6.769], [1.362, 1.293, 3.331], [7.907, 4.692, 6.171], [1.577, 0.496, 0.051], [3.296, 2.819, 5.697], [0.261, 1.536, 7.262], [6.065, 6.128, 3.324], [3.728, 6.122, 6.562]]}}, "run_times": ["melt and quench on the learned potential PET-MAD-S 1.6 (with VASP's single points, to correct its pressure), 6 runs (96 to 99 atoms): 4,066 to 9,352 s each on 4 vCPUs (AMD EPYC, Intel Xeon).", "r²SCAN+rVV10 relaxation in VASP, 6 runs (96 to 99 atoms): 430 to 2,447 s each on 16 vCPUs (AMD EPYC, Intel Xeon).", "r²SCAN response to a field in VASP, 4 runs (96 to 99 atoms): 2,905 to 3,627 s each on 16 vCPUs (AMD EPYC).", "r²SCAN response to a field in VASP (again, by damped steps, as the Born charges had missed their sum rule), 2 runs (96 to 99 atoms): 2,623 to 4,790 s each on 16 vCPUs (AMD EPYC, Intel Xeon).", "r²SCAN+rVV10 force constants in VASP, 4 runs (96 to 99 atoms): 517 to 729 s each on 16 vCPUs (AMD EPYC, Intel Xeon).", "r²SCAN+rVV10 elastic constants in VASP, 6 runs (96 to 99 atoms): 1,337 to 2,616 s each on 16 vCPUs (AMD EPYC, Intel Xeon).", "HSE06 levels in VASP, 4 runs (96 to 99 atoms): 247 to 307 s each on 16 vCPUs (AMD EPYC).", "r²SCAN optical spectrum in VASP, 4 runs (96 to 99 atoms): 807 to 936 s each on 16 vCPUs (AMD EPYC)."]}